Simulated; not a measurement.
{"step": "Si–H–Si → Si–Si + H on a nearby anion, in a cell of charge +1", "site": "a vacancy of O", "place": "6.0 Å into the amorphous SiO₂ from interface 1, monoclinic HfO₂(001) under amorphous SiO₂", "stack": "monoclinic HfO₂(001) on amorphous SiO₂", "series": ["the reactions of one O vacancy (at O257, a vacancy of O) in a stack of monoclinic HfO₂(001) on amorphous SiO₂, by the reagent", "the step Si–H–Si → Si–Si + H on a nearby anion, in a cell of charge +1, at the O vacancy of amorphous SiO₂ in a stack of monoclinic HfO₂(001) on amorphous SiO₂, by its depth at interface 1, monoclinic HfO₂(001) under amorphous SiO₂"], "model": "The clean cell has 267 atoms and is 11.5 × 11.6 Å in the plane. It repeats 13 Å of monoclinic HfO₂ and 14 Å of amorphous SiO₂, with no vacuum. The periodic stack has 13 Å of monoclinic HfO₂(001), at its own lattice, and 14 Å of amorphous SiO₂, with two abrupt interfaces and no hydrogen. The glass was melted and quenched between the crystal's faces, with springs to keep the crystal whole, on the learned potential NEP89, and then annealed on the learned potential PET-MAD, while a restraint kept the layers from polarising along the normal. This one was chosen from 8 that r²SCAN relaxed, by their energies, gaps, built-in fields and odd coordinations. r²SCAN aged it by keeping whichever of 377 local disturbances lowered it, and relaxed its atoms and its period. It is one model of many possible local structures.", "method": "Plane-wave PAW DFT in our DFT code, with waves that fade out about a cutoff of 510 eV and end at 561, the one k-point (¼, ¼, ¼) and 0.01 eV of Gaussian smearing. A model of springs sketched routes for this step, with its possible partners and the sides from which they meet. A learned potential followed those, and proposed 4 routes. The meta-GGA r²SCAN took a single point at each one's top, and relaxed the ends of the lowest 2, with all atoms free in a fixed lattice. It ran a climbing-image nudged elastic band of five inner images on 2 of them, and the one with about the lowest top is given, with a preference for the named bonds and for low ends. The screened hybrid HSE06 then relaxed that route's ends and band again. The values in the double range-separated hybrid HISS are single points on HSE06's structures. A charge's periodic images are removed by this study's own solution of Komsa and Pasquarello's model for layered dielectrics. A band edge is the bulk's in the same functional, lined up by the potential in its layer. Every functional's start, top and end were solved with a search for lower electronic states. This is one step at one site of one model, and another mechanism can be lower. The energies have no vibrations, tunnelling or temperature.", "known_errors": "Against 10 measured activation energies of H₂'s reaction with dangling bonds and of the H's loss, with zero-point terms, HSE06 was 0.35 eV off on average (16% of their size). That missed our marks, but beat predicting no change between like cases. The others' mean misses were: HISS 0.36 eV (17%), r²SCAN 0.39 eV (18%). At the Si and Ge of a channel, its barriers counted from H₂ in the gas were on average 0.33 eV too low (21%), and its energies to free an H atom 0.48 eV too high (18%). Some of the measured barriers count from H₂ dissolved in the oxide, which could move that first error by 0.1 eV (6%) either way. Those are all in Si, SiGe, SiC or SiO₂, and no other material's, passivant's or step's energy was checked. In 162 cases drawn at random, a wider search from another seed found a top over 0.1 eV lower in r²SCAN for 11, by up to 1.05 eV (65% of its barrier). In 124 cases, VASP's r²SCAN barrier on the same structures differed by 0.01 eV on average (0.9%).", "conventions": "The reaction energy is the end's less the start's. Each is this route's own local minimum, with the reactants or the products side by side, and their lowest form can lie well under it. Atoms keep their numbers in the clean stack, but for added ones and the site's own H, which follow those, and z runs across the layers. Each near atom is given in one periodic image, so a bond may cross the cell's edge. An IAO charge is an atom's charge in our DFT code's intrinsic atomic orbitals. This thin cell's gap is wider than the bulk's, so it can hold a carrier on atoms that it would leave in a thick layer.", "bonds_in_HSE06": {"broken": ["Si165–H268", "Si176–H268"], "formed": ["Si165–Si176", "O231–H268"]}, "barrier_eV": {"HSE06": 2.0, "HISS": 2.25, "r²SCAN": 2.03}, "reverse_barrier_eV": {"HSE06": 1.43, "HISS": 1.55, "r²SCAN": 1.32}, "reaction_energy_eV": {"HSE06": 0.57, "HISS": 0.71, "r²SCAN": 0.71}, "agreement_of_the_functionals": {"spread_of_the_barrier": "0.25 eV, or 12% of HSE06's barrier", "all_give_the_reaction_energy_one_sign": true}, "paths": {"HSE06": {"distance_along_it_angstrom": [0.0, 0.81, 1.55, 2.25, 2.87, 3.69, 4.58], "uncorrected_energy_eV": [0.0, 0.34, 2.0, 1.02, 0.81, 0.68, 0.58], "lengths_angstrom": {"Si165–Si176": [2.94, 2.79, 2.51, 2.35, 2.33, 2.33, 2.33], "Si165–H268": [1.62, 1.63, 1.69, 2.14, 2.31, 2.32, 2.32], "Si176–H268": [1.59, 1.56, 1.99, 2.59, 2.94, 3.27, 3.58], "O231–H268": [2.32, 1.97, 1.25, 0.97, 0.97, 0.97, 0.98]}}, "r²SCAN": {"distance_along_it_angstrom": [0.0, 0.77, 1.6, 2.28, 3.11, 3.84, 4.58], "uncorrected_energy_eV": [0.0, 0.26, 2.04, 1.17, 0.91, 0.79, 0.72], "lengths_angstrom": {"Si165–Si176": [2.96, 2.82, 2.5, 2.35, 2.33, 2.33, 2.34], "Si165–H268": [1.63, 1.64, 1.69, 2.14, 2.32, 2.33, 2.33], "Si176–H268": [1.59, 1.56, 2.01, 2.6, 3.05, 3.36, 3.6], "O231–H268": [2.33, 2.05, 1.25, 0.98, 0.97, 0.98, 0.98]}}}, "hydrogen's_vibrations_in_r²SCAN": {"moving_atoms_with_all_others_held": ["H268"], "harmonic_modes_per_cm": {"start": [834, 1188, 2019], "top": ["1291i", 820, 1813], "end": [461, 1157, 3420]}, "zero_point_energy_to_add_eV": {"barrier": {"H": -0.087, "D": -0.062}, "reverse_barrier": {"H": -0.149, "D": -0.106}, "reaction_energy": {"H": 0.062, "D": 0.044}}}, "rates": {"about": "Estimates as (kT/h) exp(−barrier/kT), with any zero-point term above, and with no entropy or tunnelling. They are for atoms that already lie as at that end, so the supply of a reactant isn't in them. A barrier under 0.15 eV has none, nor has a path with no top between its ends, or an end that is held or that lies over a dip. The isotope ratio is from the harmonic partition functions of the modes above. An error of 0.1 eV is a factor of 18 at 125 °C, and of 6 at 400 °C.", "forward at 125 °C": {"log10_per_second": {"HSE06": -11.3, "HISS": -14.5, "r²SCAN": -11.7}, "spread_in_decades": 3.2, "rate_over_that_with_D_for_every_moving_H": 2.2}, "forward at 400 °C": {"log10_per_second": {"HSE06": -1.2, "HISS": -3.0, "r²SCAN": -1.4}, "spread_in_decades": 1.8, "rate_over_that_with_D_for_every_moving_H": 1.7}, "reverse at 125 °C": {"log10_per_second": {"HSE06": -3.3, "HISS": -4.8, "r²SCAN": -1.9}, "spread_in_decades": 2.9, "rate_over_that_with_D_for_every_moving_H": 4.0}, "reverse at 400 °C": {"log10_per_second": {"HSE06": 3.6, "HISS": 2.7, "r²SCAN": 4.4}, "spread_in_decades": 1.7, "rate_over_that_with_D_for_every_moving_H": 2.4}}, "electrons_in_HSE06": {"gap of monoclinic HfO₂, eV": 5.68, "start": {"iao_charges": {"H268": -0.23, "Si176": 1.75, "Si165": 1.78, "O231": -0.91}, "localised orbitals over the valence edge of monoclinic HfO₂": [{"eV": 5.95, "spin": "both", "filling": 0.0, "largest_shares": {"H268": 0.25, "Si165": 0.17, "Si176": 0.15, "O246": 0.07}}]}, "top": {"iao_charges": {"H268": 0.25, "Si176": 1.45, "Si165": 1.56, "O231": -0.84}, "localised orbitals over the valence edge of monoclinic HfO₂": [{"eV": 5.08, "spin": "both", "filling": 0.0, "largest_shares": {"H268": 0.29, "Si165": 0.23, "Si176": 0.11, "O231": 0.08}}]}, "end": {"iao_charges": {"H268": 0.45, "Si176": 1.44, "Si165": 1.35, "O231": -0.76}, "localised orbitals over the valence edge of monoclinic HfO₂": [{"eV": -0.71, "spin": "both", "filling": 1.0, "largest_shares": {"Si165": 0.18, "Si176": 0.13, "O222": 0.09, "O201": 0.07}}]}}, "ends_in_HSE06": {"start": [{"atom": "H268", "bonds_angstrom": {"Si176": 1.59, "Si165": 1.624}, "bond_angles_degrees": [132.7]}, {"atom": "Si176", "bonds_angstrom": {"O210": 1.577, "O201": 1.582, "H268": 1.59, "O222": 1.594}, "bond_angles_degrees": [96.0, 103.9, 105.7, 112.9, 115.1, 119.6]}, {"atom": "Si165", "bonds_angstrom": {"O246": 1.569, "O231": 1.586, "O221": 1.591, "H268": 1.624}, "bond_angles_degrees": [92.8, 102.5, 103.4, 115.5, 117.7, 118.7]}, {"atom": "O231", "bonds_angstrom": {"Si165": 1.586, "Si186": 1.643}, "bond_angles_degrees": [139.7]}], "end": [{"atom": "H268", "bonds_angstrom": {"O231": 0.977}}, {"atom": "Si176", "bonds_angstrom": {"O210": 1.607, "O222": 1.617, "O201": 1.63, "Si165": 2.332}, "bond_angles_degrees": [92.6, 105.3, 108.4, 110.1, 114.7, 125.0]}, {"atom": "Si165", "bonds_angstrom": {"O246": 1.589, "O221": 1.626, "O231": 1.822, "Si176": 2.332}, "bond_angles_degrees": [95.4, 102.7, 105.1, 107.3, 114.3, 129.2]}, {"atom": "O231", "bonds_angstrom": {"H268": 0.977, "Si186": 1.744, "Si165": 1.822}, "bond_angles_degrees": [108.3, 116.0, 135.7]}]}, "near_atoms_in_HSE06_angstrom": {"start": {"H268": [-0.47, 0.6, 0.83], "O231": [-0.63, -0.06, -1.39], "Si165": [-1.32, 1.05, -0.48], "Si176": [0.65, 1.33, 1.69], "O210": [1.76, 0.23, 1.88], "Si186": [-0.87, -1.61, -1.87], "O221": [-0.91, 2.57, -0.69], "O246": [-2.8, 0.8, -0.03], "O201": [1.14, 2.55, 0.8], "O218": [0.52, -2.43, -1.9], "O222": [-0.26, 1.61, 2.97], "O192": [-2.0, -2.22, -0.91], "Si167": [0.62, 3.19, -0.62], "O199": [1.3, 2.64, -1.94], "O198": [-0.33, -0.97, 3.57], "O142": [-1.51, -1.49, -3.32], "Si154": [2.76, -0.14, 3.14], "Si156": [-0.57, 0.52, 4.16], "O256": [3.6, 1.77, -1.38], "Si175": [-4.31, 1.22, 0.46], "Si155": [2.77, 2.5, -2.61], "O236": [2.19, -1.54, 3.77], "O150": [2.68, 1.12, 4.18], "O254": [-4.18, 2.59, 1.25], "O245": [2.6, 1.78, -4.0], "O194": [-3.21, 2.24, -3.3], "O208": [0.45, 0.75, 5.37], "O196": [-5.24, 1.34, -0.84]}, "top, those over 0.1 Å from the start": {"H268": [0.0, 0.0, 0.0], "O231": [-0.54, -0.18, -1.12], "Si165": [-1.26, 1.09, -0.26], "Si176": [0.52, 1.2, 1.5], "O210": [1.68, 0.15, 1.82], "O222": [-0.41, 1.48, 2.8], "O192": [-2.04, -2.31, -0.99], "O142": [-1.4, -1.36, -3.3], "Si156": [-0.62, 0.48, 4.08], "O150": [2.65, 1.15, 4.08], "O208": [0.42, 0.79, 5.26]}, "end, those over 0.1 Å from the start": {"H268": [0.11, 0.51, -1.91], "O231": [-0.54, 0.01, -1.38], "Si165": [-1.17, 1.12, -0.07], "Si176": [0.47, 1.25, 1.58], "O210": [1.62, 0.16, 1.82], "O246": [-2.71, 0.75, 0.07], "O192": [-1.94, -2.12, -0.84], "O199": [1.33, 2.49, -1.84], "Si154": [2.66, -0.13, 3.05], "O150": [2.62, 1.13, 4.09], "O196": [-5.13, 1.27, -0.87]}}, "other_routes_in_r²SCAN": ["Its top lies 0.07 eV over the given one's."], "run_times": ["r²SCAN relaxation in our DFT code (267 atoms): 128 s on 16 vCPUs (AMD EPYC).", "r²SCAN single point with a search for lower states in our DFT code, 4 runs (267 atoms): 174 to 572 s each on 32 vCPUs (AMD EPYC, AMD EPYC 9755).", "sketches of the reaction's routes from a model of springs: 4 s on 2 vCPUs (AMD EPYC).", "searches for saddles and their ends with a learned potential, and not DFT (267 atoms): 24 s on one shared H100.", "r²SCAN single point in our DFT code, 4 runs (267 atoms): 131 to 178 s each on 16 vCPUs (AMD EPYC 9755, Intel Xeon 6975P-C).", "r²SCAN relaxation of a reaction's end in our DFT code, 4 runs (267 atoms): 155 to 339 s each on 16 vCPUs (AMD EPYC, Intel Xeon).", "r²SCAN elastic band in our DFT code, 2 runs (267 atoms): 1,243 to 1,710 s each on 32 vCPUs (AMD EPYC 9755, Intel Xeon).", "HSE06 relaxation in our DFT code (267 atoms): 445 s on 32 vCPUs (AMD EPYC).", "HSE06 single point with a search for lower states in our DFT code (267 atoms): 61 s on one H200.", "HSE06 relaxation of a reaction's end in our DFT code (267 atoms): 16 s on one H100.", "HSE06 relaxation of a reaction's end in our DFT code (267 atoms): 493 s on 32 vCPUs (AMD EPYC).", "HSE06 elastic band in our DFT code (267 atoms): 162 s on one H100.", "HSE06 single point with a search for lower states in our DFT code, 3 runs (267 atoms): 1,680 to 1,989 s each on 32 vCPUs (AMD EPYC).", "HISS single point with a search for lower states in our DFT code, 3 runs (267 atoms): 1,593 to 4,218 s each on 32 vCPUs (AMD EPYC, Intel Xeon).", "HISS single point with a search for lower states in our DFT code (267 atoms): 89 s on one H200.", "r²SCAN displacements of hydrogen in our DFT code, 3 runs (267 atoms): 305 to 605 s each on 16 vCPUs (AMD EPYC, AMD EPYC 9755, Intel Xeon 6975P-C)."]}